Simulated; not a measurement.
{"formula": "Sr2Cu(BO3)2", "space_group": "P2_1/c", "property": "phonon spectrum", "method": {"name": "harmonic phonons by finite displacements in r²SCAN", "program": "The DFT code for the forces and phonopy 4.13 for the interpolation, with our own scripts for the force constants and sums", "known_error": "In our tests of r²SCAN on magnetic insulators, mostly with a U, the highest optical frequency at Γ, without any longitudinal shift, was typically 1% from the measured one and at worst 35% (17 crystals), and the entropy, which lacks the spins' part, up to 22% too low (4)."}, "notes": ["The force constants are from frozen waves at 8 distinct wavevectors, on a superlattice that is at least 11 Å across.", "The LO–TO splitting is from Born charges and ε∞ found by perturbation theory with PBEsol+U, on the crystal as relaxed in PBEsol+U, with a U of 7 eV on Cu, so the longitudinal modes and the highest frequency are less sure than the rest.", "The optical frequencies at Γ are without the shift of the longitudinal modes.", "The sums over the modes are given whether or not the crystal survives to each temperature, and leave out anharmonicity, thermal expansion and the spins' part.", "An instability between the calculated wavevectors could be missed, as could a weak one to a uniform strain.", "The Debye temperature is that of a Debye spectrum with the same mean frequency, and can lie far from the usual one, which rests on the sound waves.", "The dispersion's lines are in the reciprocal axes of the conventional cell, and run from Γ up to the wave that doubles the primitive cell. A point with * is interpolated, which is least sure for the lowest branches, and can make a real mode imaginary. At ζ = 0 the longitudinal modes have their shift for that direction.", "Wavevectors q are in the reciprocal axes of the conventional cell.", "The remaining notes are on the crystal's structure and ground state.", "r²SCAN can choose the wrong magnetic order, or give one to a crystal that really has none."], "caution": "The crystal's structure or ground state is in some doubt; see the notes after the results.", "structure": {"cell": {"a": 5.727, "b": 8.822, "c": 6.011, "beta": 116.65}, "sites": [["Sr", "4e", 0.3287, 0.1047, 0.6614], ["Cu", "2a", 0, 0, 0], ["B", "4e", 0.1971, 0.7481, 0.3396], ["O", "4e", 0.0353, 0.1864, 0.1853], ["O", "4e", 0.2058, 0.5941, 0.8186], ["O", "4e", 0.4116, 0.6632, 0.3846]], "relaxed_in": "r²SCAN", "starting_structure": "a measured one from the Crystallography Open Database"}, "values": {"has_imaginary_modes": false, "highest_frequency_cm-1": 1383, "optical_frequencies_at_gamma_cm-1": [77, 95, 104, 120, 122, 133, 136, 144, 145, 151, 155, 159, 162, 163, 165, 166, 181, 190, 200, 213, 214, 231, 234, 252, 253, 254, 267, 276, 278, 293, 295, 302, 339, 370, 381, 396, 419, 427, 430, 576, 596, 603, 603, 608, 615, 623, 626, 703, 709, 766, 766, 903, 919, 924, 926, 1169, 1177, 1189, 1279, 1293, 1295, 1320, 1321], "highest_longitudinal_frequency_at_gamma_cm-1": 1383, "frequencies_at_zone_boundary_cm-1": {"q = (0, 1/2, 0)": [40, 40, 62, 62, 112, 112, 119, 119, 134, 134, 143, 143, 152, 152, 154, 154, 168, 168, 183, 183, 192, 192, 212, 212, 235, 235, 250, 250, 261, 261, 277, 277, 304, 304, 314, 314, 397, 397, 412, 412, 434, 434, 584, 584, 599, 599, 618, 618, 628, 628, 706, 706, 766, 766, 914, 914, 923, 923, 1179, 1179, 1265, 1265, 1309, 1309, 1324, 1324], "q = (1/2, 0, 0)": [66, 76, 81, 97, 105, 108, 111, 132, 133, 134, 140, 141, 146, 149, 150, 162, 163, 183, 184, 188, 200, 204, 209, 234, 237, 238, 242, 268, 275, 278, 285, 287, 288, 298, 301, 311, 369, 389, 391, 425, 432, 436, 582, 599, 600, 607, 616, 617, 619, 627, 704, 712, 766, 767, 902, 918, 921, 926, 1165, 1183, 1186, 1250, 1298, 1313, 1364, 1366], "q = (0, 0, 1/2)": [68, 68, 93, 93, 97, 97, 106, 106, 121, 121, 140, 140, 149, 149, 156, 156, 181, 181, 185, 185, 192, 192, 217, 217, 236, 236, 250, 250, 258, 258, 274, 274, 294, 294, 322, 322, 374, 374, 414, 414, 436, 436, 586, 586, 605, 605, 614, 614, 623, 623, 742, 742, 755, 755, 910, 910, 925, 925, 1173, 1173, 1227, 1227, 1297, 1297, 1328, 1328], "q = (0, 1/2, 1/2)": [69, 69, 93, 93, 100, 100, 106, 106, 121, 121, 130, 130, 164, 164, 170, 170, 173, 173, 180, 180, 208, 208, 211, 211, 241, 241, 244, 244, 256, 256, 274, 274, 288, 288, 317, 317, 382, 382, 412, 412, 438, 438, 584, 584, 599, 599, 615, 615, 629, 629, 745, 745, 749, 749, 916, 916, 919, 919, 1189, 1189, 1217, 1217, 1295, 1295, 1332, 1332], "q = (1/2, 1/2, 1/2)": [72, 72, 90, 90, 104, 104, 107, 107, 123, 123, 144, 144, 159, 159, 168, 168, 175, 175, 181, 181, 208, 208, 229, 229, 247, 247, 248, 248, 257, 257, 288, 288, 298, 298, 310, 310, 376, 376, 406, 406, 434, 434, 585, 585, 602, 602, 618, 618, 630, 630, 742, 742, 743, 743, 914, 914, 919, 919, 1180, 1180, 1218, 1218, 1327, 1327, 1333, 1333], "q = (1/2, 1/2, 0)": [72, 72, 90, 90, 109, 109, 111, 111, 122, 122, 140, 140, 152, 152, 159, 159, 179, 179, 186, 186, 218, 218, 226, 226, 233, 233, 244, 244, 268, 268, 282, 282, 300, 300, 310, 310, 378, 378, 410, 410, 432, 432, 585, 585, 600, 600, 621, 621, 628, 628, 708, 708, 767, 767, 912, 912, 922, 922, 1175, 1175, 1216, 1216, 1304, 1304, 1367, 1367], "q = (1/2, 0, 1/2)": [76, 76, 88, 88, 100, 100, 115, 115, 120, 120, 134, 134, 151, 151, 171, 171, 182, 182, 189, 189, 208, 208, 223, 223, 243, 243, 249, 249, 253, 253, 290, 290, 304, 304, 315, 315, 372, 372, 407, 407, 430, 430, 595, 595, 601, 601, 616, 616, 624, 624, 741, 741, 745, 745, 910, 910, 924, 924, 1172, 1172, 1227, 1227, 1321, 1321, 1338, 1338]}, "dispersion_cm-1": {"(ζ, 0, 0)": {"ζ = 0": [0, 0, 0, 77, 95, 104, 120, 122, 133, 138, 145, 147, 151, 155, 159, 162, 163, 165, 171, 184, 190, 200, 213, 231, 234, 235, 253, 254, 257, 267, 277, 293, 295, 302, 327, 339, 370, 381, 396, 419, 427, 437, 576, 596, 603, 606, 608, 615, 623, 626, 703, 712, 766, 766, 903, 919, 924, 927, 1169, 1177, 1192, 1279, 1293, 1320, 1320, 1372], "ζ = 1/4*": [40, 44, 80, 96, 100, 108, 110, 117, 126, 134, 144, 146, 151, 154, 157, 160, 167, 170, 182, 184, 197, 198, 214, 232, 236, 239, 241, 255, 270, 271, 277, 292, 294, 302, 316, 324, 369, 386, 393, 423, 429, 436, 579, 598, 604, 605, 612, 616, 619, 627, 704, 712, 766, 767, 902, 918, 922, 927, 1167, 1179, 1189, 1266, 1295, 1316, 1340, 1372], "ζ = 1/2": [66, 76, 81, 97, 105, 108, 111, 132, 133, 134, 140, 141, 146, 149, 150, 162, 163, 183, 184, 188, 200, 204, 209, 234, 237, 238, 242, 268, 275, 278, 285, 287, 288, 298, 301, 311, 369, 389, 391, 425, 432, 436, 582, 599, 600, 607, 616, 617, 619, 627, 704, 712, 766, 767, 902, 918, 921, 926, 1165, 1183, 1186, 1250, 1298, 1313, 1364, 1366]}, "(0, ζ, 0)": {"ζ = 0": [0, 0, 0, 77, 95, 104, 120, 122, 133, 136, 144, 145, 151, 159, 162, 163, 165, 166, 167, 181, 190, 203, 213, 214, 234, 244, 252, 253, 254, 276, 278, 282, 293, 295, 306, 339, 370, 396, 412, 419, 430, 439, 576, 597, 603, 603, 608, 615, 623, 632, 703, 709, 766, 767, 903, 919, 924, 927, 1169, 1189, 1252, 1279, 1295, 1317, 1320, 1320], "ζ = 1/4*": [20, 32, 56, 71, 89, 105, 119, 128, 128, 141, 142, 144, 151, 155, 157, 158, 166, 173, 175, 178, 188, 205, 207, 217, 234, 243, 245, 254, 256, 270, 275, 280, 298, 300, 307, 330, 380, 402, 408, 418, 431, 437, 578, 594, 597, 602, 614, 617, 624, 630, 704, 708, 766, 767, 906, 920, 921, 926, 1172, 1186, 1256, 1274, 1301, 1315, 1322, 1322], "ζ = 1/2": [40, 40, 62, 62, 112, 112, 119, 119, 134, 134, 143, 143, 152, 152, 154, 154, 168, 168, 183, 183, 192, 192, 212, 212, 235, 235, 250, 250, 261, 261, 277, 277, 304, 304, 314, 314, 397, 397, 412, 412, 434, 434, 584, 584, 599, 599, 618, 618, 628, 628, 706, 706, 766, 766, 914, 914, 923, 923, 1179, 1179, 1265, 1265, 1309, 1309, 1324, 1324]}, "(0, 0, ζ)": {"ζ = 0": [0, 0, 0, 77, 95, 104, 120, 122, 133, 136, 145, 149, 151, 155, 159, 162, 163, 165, 178, 181, 190, 200, 213, 215, 231, 234, 253, 254, 262, 267, 276, 293, 295, 302, 317, 339, 378, 381, 396, 419, 427, 447, 576, 596, 603, 604, 608, 615, 623, 626, 703, 746, 766, 766, 903, 919, 924, 927, 1169, 1177, 1196, 1279, 1293, 1297, 1320, 1320], "ζ = 1/4*": [34, 52, 84, 89, 90, 106, 111, 112, 130, 133, 133, 135, 150, 154, 159, 160, 168, 173, 181, 185, 190, 195, 215, 218, 234, 236, 246, 255, 261, 266, 276, 277, 300, 302, 308, 336, 376, 377, 402, 421, 429, 443, 579, 593, 604, 605, 610, 617, 622, 626, 716, 749, 760, 762, 905, 916, 924, 926, 1170, 1176, 1202, 1263, 1297, 1298, 1319, 1325], "ζ = 1/2": [68, 68, 93, 93, 97, 97, 106, 106, 121, 121, 140, 140, 149, 149, 156, 156, 181, 181, 185, 185, 192, 192, 217, 217, 236, 236, 250, 250, 258, 258, 274, 274, 294, 294, 322, 322, 374, 374, 414, 414, 436, 436, 586, 586, 605, 605, 614, 614, 623, 623, 742, 742, 755, 755, 910, 910, 925, 925, 1173, 1173, 1227, 1227, 1297, 1297, 1328, 1328]}}, "density_of_states": {"bin_width_cm-1": 100, "percent_of_modes": [7, 24, 19, 7, 6, 4, 8, 6, 0, 6, 0, 3, 4, 5]}, "mean_frequency_cm-1": 466, "mean_frequency_by_element_cm-1": {"Sr": 139, "Cu": 223, "B": 888, "O": 476}, "debye_temperature_of_the_mean_frequency_K": 895, "widest_gap_cm-1": 238, "branch_groups": [{"branches": 36, "range_cm-1": [0, 339], "kinetic_energy_percent": {"O": 48, "Sr": 33, "Cu": 13}}, {"branches": 6, "range_cm-1": [369, 447], "kinetic_energy_percent": {"O": 71, "Cu": 19}}, {"branches": 8, "range_cm-1": [576, 631], "kinetic_energy_percent": {"O": 89}}, {"branches": 4, "range_cm-1": [703, 767], "kinetic_energy_percent": {"B": 72, "O": 27}}, {"branches": 4, "range_cm-1": [902, 927], "kinetic_energy_percent": {"O": 99}}, {"branches": 4, "range_cm-1": [1165, 1279], "kinetic_energy_percent": {"B": 74, "O": 26}}, {"branches": 4, "range_cm-1": [1291, 1383], "kinetic_energy_percent": {"B": 73, "O": 27}}], "zero_point_energy_meV_per_atom": 86.7, "vibrational_free_energy_meV_per_atom": {"50 K": 87, "100 K": 85, "200 K": 76, "298 K": 59, "600 K": -23, "1000 K": -183}, "vibrational_entropy_J_per_K_mol_atoms": {"50 K": 1.4, "100 K": 5.1, "200 K": 12.7, "298 K": 18.9, "600 K": 32.5, "1000 K": 44.1}, "isochoric_heat_capacity_J_per_K_mol_atoms": {"50 K": 3.1, "100 K": 8.1, "200 K": 13.8, "298 K": 17.0, "600 K": 21.7, "1000 K": 23.6}, "isochoric_specific_heat_at_298_K_J_per_g_K": 0.525, "mean_on_site_force_constant_N_per_m": {"Sr": 118, "Cu": 249, "B": 608, "O": 305}, "rms_displacement_along_one_axis_at_298_K_Å": {"Sr": 0.088, "Cu": 0.08, "B": 0.085, "O": 0.099}, "rms_displacement_along_one_axis_at_0_K_Å": {"Sr": 0.041, "Cu": 0.04, "B": 0.054, "O": 0.06}, "rms_displacement_by_axis_at_298_K_Å": {"Sr": {"a": 0.097, "b": 0.083, "c": 0.088}, "Cu": {"a": 0.09, "b": 0.073, "c": 0.079}, "B": {"a": 0.098, "b": 0.074, "c": 0.085}, "O": {"a": 0.112, "b": 0.086, "c": 0.105}}}, "ground_state": {"method": "r²SCAN", "program": "dft", "energy_above_hull_meV_per_atom": 0, "magnetic_order": "ferromagnetic", "kind_of_order_is_decided_in_this_method": false}, "notes_on_the_results": {"notes": ["The zone's boundary is listed only where a wave doubles the cell. The softest mode there has 51% of its kinetic energy on Sr, 31% on O and 11% on Cu, and moves the atoms mostly along a.", "The forces are those of its calculated ferromagnetic order at 0 K.", "The remaining notes are on the crystal's structure and ground state.", "The magnetic order is undecided, since the lowest states are too close to rank with confidence.", "The gap depends on the order: in r²SCAN and on the same k-points, another state, with opposed spins and no net moment, has a gap that is 0.13 eV wider.", "Without a U, the gap in r²SCAN of a compound with moments on an open d shell can be several times too narrow."]}, "run_times": {"this_property": ["r²SCAN single point, 159 runs (spin-polarised): from 21 s (22 atoms, 96 k-points) to 1.8 min (44 atoms, 48 k-points) on 16 vCPUs (AMD EPYC), summing to 2.5 h.", "PBEsol+U single point, 4 runs (22 atoms, spin-polarised): from 11 s (24 k-points, light settings) to 15 s (40 k-points) on 4 vCPUs (AMD EPYC), summing to 52 s.", "PBEsol+U single point (22 atoms, 144 k-points, spin-polarised): 15 s on 16 vCPUs (AMD EPYC).", "PBEsol+U search for the lowest filling of the orbitals, 2 runs (22 atoms, 12 k-points, spin-polarised, light settings): 9 to 42 s each on 4 vCPUs (AMD EPYC).", "PBEsol+U relaxation (22 atoms, 40 k-points, spin-polarised, 6 steps): 17 s on 16 vCPUs (AMD EPYC).", "PBEsol+U single point with band energies, 3 runs (22 atoms, 144 k-points, spin-polarised): from 16 s (bands at 20 k-points) to 28 s (bands at 94 k-points) on 16 vCPUs (AMD EPYC), summing to 61 s.", "PBEsol+U DFPT permittivity and Born charges with their ground state (22 atoms, 60 k-points, 240-point k-mesh for the field's response in a reduced basis, spin-polarised): 3.9 min on 16 vCPUs (AMD EPYC).", "phonopy, phonon spectrum and thermal properties from given force constants (22 atoms): 20 s on 4 vCPUs (Intel Xeon).", "phonopy, phonon density of states from given force constants (22 atoms): 6 s on 4 vCPUs (Intel Xeon).", "phonopy, phonon dispersion from given force constants (22 atoms): 2 s on 4 vCPUs (Intel Xeon).", "Together these used 42 vCPU-hours."]}}